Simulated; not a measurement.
{"formula": "Sc3CoB7", "space_group": "Cmcm", "property": "plasma frequency and Fermi velocity", "method": {"name": "r²SCAN", "program": "The DFT code and BoltzTraP2 26.3.1", "known_error": "In our tests on 28 metals, its plasma frequencies missed the measured ones by 13% in the median and were mostly too high, most of all in the magnets Fe and FeSn, at 1.7 and 2.6 times the measured."}, "notes": ["BoltzTraP2 interpolated the bands from 1194 irreducible k-points. The sums over the Fermi surface are at 300 K, without spin–orbit coupling. The plasma frequency is Drude's, unscreened. All electrons are taken to have one mean free path λ, which isn't calculated. Correlations that make electrons heavier are left out.", "The remaining notes are on the crystal's structure and ground state.", "r²SCAN puts the magnetic metals Cr, Fe and Co too low in energy beside many of their compounds, so one that has been made can seem unstable, most of all where that element is among its competing phases."], "values": {"plasma_frequency_eV": 2.25, "rms_fermi_velocity_1e5_m_per_s": 2.41, "resistivity_times_mean_free_path_1e-16_ohm_m2": 26.0, "lowest_plasma_frequency_eV": 1.81, "highest_plasma_frequency_eV": 2.91, "resistivity_times_mean_free_path_along_best_axis_1e-16_ohm_m2": 16.7, "resistivity_times_mean_free_path_along_worst_axis_1e-16_ohm_m2": 36.3}, "structure": {"cell": {"a": 3.216, "b": 14.831, "c": 8.941}, "sites": [["Sc", "4c", 0, 0.2472, 0.25], ["Sc", "8f", 0, 0.1067, 0.5571], ["Co", "4c", 0, 0.0511, 0.25], ["B", "4c", 0, 0.4484, 0.25], ["B", "8f", 0, 0.2719, 0.5332], ["B", "8f", 0, 0.3686, 0.652], ["B", "8f", 0, 0.482, 0.596]], "relaxed_in": "r²SCAN", "starting_structure": "a calculated one from the Alexandria database"}, "ground_state": {"method": "r²SCAN", "program": "dft", "energy_above_hull_meV_per_atom": 27, "magnetic_order": "none"}, "notes_on_the_results": {"notes": ["The plasma frequency is 2.91 eV along a, 1.84 along b and 1.81 along c, with a root mean square of 2.25. On their own k-mesh, these sums have 0.32 states per eV and atom at the Fermi level.", "The resistivity times λ is 16.7 × 10⁻¹⁶ Ω m² along a, 36.2 along c and 36.3 along b, with a harmonic mean of 26.0."]}, "run_times": {"this_property": ["r²SCAN single point with band energies, 7 runs (22 atoms, 240 k-points): from 12 s (bands at 88 k-points) to 45 s (bands at 1,194 k-points) on 16 vCPUs (AMD EPYC), summing to 2.6 min.", "BoltzTraP2, band interpolation and Boltzmann transport, 4 runs (22 atoms, 7 bands): from 4 s (88 irreducible k-points) to 8 s (1,194 irreducible k-points) on 4 vCPUs (AMD EPYC), summing to 20 s.", "Together these used 43 vCPU-minutes."]}}